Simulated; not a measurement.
{"material": "Fddd TiSi₂(001) on P6/mmm ScB₂(0001)", "family": "joints between two conductors", "design": {"substrate": "ScB2", "film": "TiSi2", "fit": 1}, "method": "One abrupt interface between two stoichiometric slabs in vacuum, at 0 K, with the film strained to the substrate. Indices are on the axes of each space group's standard setting. Each crystal was relaxed beforehand in r²SCAN+rVV10 in VASP. The learned potential PET-MAD ranked its faces and endings, and with D3 chose the arrangement, and but for magnetic metals and some other magnets set the film's thinning and inner displacements and each slab's far face, which DFT holds as they are. r²SCAN+rVV10 in our DFT code (PAW, 480 eV, dipole correction) relaxed up to 6 Å on each side of the interface, and the same atoms of each slab alone, for up to three pairs of endings. The values are those of the pair with the highest work of separation less the cost of its two cuts, which is the potential's less what the bare slabs gain in DFT.", "check_against_measurements": {"summary": "The works were compared with published values for 30 pairs. The 6 pairs of solid elements, whose values rest on estimated surface energies, were 0.27 J/m² off (root mean square), but the 24 of a metal on a carbide, nitride or boride, mostly measured as liquid drops and then raised by 28% (the median by which the solid metals' calculated surface energies exceed their liquids' measured surface tensions), were 1.3 J/m² too high on average, and their differences hardly beat predicting none (1.15 against 1.26 J/m²). The work functions of 41 faces, nearly all of elements, were 0.31 eV off, and 0.11 eV too low on average. Works between other compounds, and the distance, are unchecked. About a fifth of the library was added after this comparison: most of its magnets, ordered alloys and semimetals, every crystal of over 24 atoms, and those with Pr, Nd or a noble gas.", "properties": {"work of separation": {"bar": "missed, with an error in a change of 1.18 J/m², against a bar of 0.45 and 1.44 for predicting no change", "least_change_taken_as_resolved": "1.45 J/m²"}, "contact potential": {"bar": "missed, with an error in a change of 0.41 eV, against a bar of 0.30 and 0.82 for predicting no change", "least_change_taken_as_resolved": "0.45 eV"}}}, "warnings": ["Nothing tests how far the two crystals would react in time, or whether this interface could be grown. Other faces, endings or oxygen contents can give very different values."], "substrate": {"formula": "ScB2", "space_group": "P6/mmm", "lattice_lengths_A": [3.143, 3.143, 3.53], "face": "(0001)", "cells_in_the_ending": 1, "outer_planes_before_relaxing": "B₂, Sc at 1.8 Å", "on_the_relaxed_bare_face": "each element's outermost atom lies at a depth of 0.0 Å for B and 1.6 Å for Sc", "bare_work_function_eV": 5.66}, "film": {"formula": "TiSi2", "space_group": "Fddd", "lattice_lengths_A": [4.777, 8.226, 8.508], "face": "(001)", "cells_in_the_ending": 1, "outer_planes_before_relaxing": "TiSi₂, TiSi₂ at 2.1 Å", "on_the_relaxed_bare_face": "each element's outermost atom lies at a depth of 0.0 Å for Si and 0.0 Å for Ti", "note": "The lattice lengths are the unstrained crystal's, and the bare levels the strained film's.", "bare_work_function_eV": 3.59}, "fit": "3 cells of TiSi₂(001) on 7 of ScB₂(0001), with [310] along [5-4-10], in 59.9 Å² and 138 atoms; the film is strained by +1.1% and +0.5% in the plane and +0.0% along its normal", "values": {"work_of_separation_J_per_m2": 4.55, "shortest_distance_across_A": 2.11, "contact_potential_eV": -2.07}, "standard_errors": {}, "definitions": {"work_of_separation_J_per_m2": "The energy to part the interface into two relaxed slabs, with the film still strained.", "shortest_distance_across_A": "The shortest distance between an atom of the substrate and one of the film.", "contact_potential_eV": "The film's work function less the substrate's, on the bare faces that join."}, "search": ["the learned potential PET-MAD, with D3's dispersion, relaxed 32 placings of 2 pairs of endings, and has a work of separation of 4.81 J/m² for this one", "ScB₂ ends, before relaxing and in one cell of its face, in B₂, Sc at 1.8 Å", "TiSi₂ ends, before relaxing and in one cell of its face, in TiSi₂, TiSi₂ at 2.1 Å"], "other_endings": ["in the same DFT with ScB₂ ending in Sc, B₂ at 1.8 Å, which ranks 1.35 J/m² behind: contact potential −0.44 eV and work of separation 3.22 J/m², with a bare work function of 4.04 eV for ScB₂ and Si–Sc nearest across (its joined cell's furthest atom, of Si, moved 0.43 Å)"], "bonding": "shortest distance across 2.11 Å (Si–B, the film's atom first); contacts within 1.17 times their covalent radii and 0.7 Å of both atoms' shortest: Si–B 20.0 per nm² at 2.11–2.20 Å, Ti–B 23.4 per nm² at 2.15–2.63 Å", "structure": {"cell_A": [[-1.572, 8.167, 0.0], [-6.287, -5.444, 0.0], [0.0, 0.0, 38.4]], "symbols": "Sc B B Sc B B Sc B B Sc B B Sc B B Sc B B Sc B B Sc B B Sc B B Sc B B Sc B B Sc B B Sc B B Sc B B Sc B B Sc B B Sc B B Sc B B Sc B B Sc B B Sc B B Sc B B Sc B B Sc B B Sc B B Sc B B Sc B B Sc B B Ti Si Si Ti Si Si Ti Si Si Ti Si Si Ti Si Si Ti Si Si Ti Si Si Ti Si Si Ti Si Si Ti Si Si Ti Si Si Ti Si Si Ti Si Si Ti Si Si Ti Si Si Ti Si Si Ti Si Si Ti Si Si", "substrate_atoms": 84, "positions_from_the_learned_potential_A": [[-4.72, -2.72, 6.85], [-4.72, -0.91, 8.56], [-3.15, -1.82, 8.56], [-4.72, -2.72, 10.35], [-4.71, -0.91, 12.1], [-3.14, -1.81, 12.1], [-4.71, -2.72, 13.86], [-4.71, -0.91, 15.61], [-3.14, -1.81, 15.62], [-4.7, -2.74, 17.39], [-4.72, -0.91, 18.94], [-3.19, -1.78, 19.18], [-6.29, 0.0, 6.85], [-6.29, 1.81, 8.56], [-4.72, 0.91, 8.56], [-6.29, 0.0, 10.35], [-6.29, 1.81, 12.1], [-4.71, 0.91, 12.1], [-6.29, -0.0, 13.86], [-6.29, 1.81, 15.62], [-4.72, 0.9, 15.63], [-6.31, -0.0, 17.39], [-6.3, 1.83, 19.14], [-4.73, 0.84, 19.2], [-3.15, 0.0, 6.85], [-3.15, 1.81, 8.56], [-1.57, 0.91, 8.56], [-3.14, 0.0, 10.35], [-3.14, 1.81, 12.1], [-1.57, 0.91, 12.1], [-3.14, -0.0, 13.86], [-3.14, 1.82, 15.63], [-1.57, 0.91, 15.62], [-3.14, 0.02, 17.39], [-3.13, 1.88, 19.2], [-1.56, 0.9, 19.14], [-4.72, 2.73, 6.85], [-4.72, 4.54, 8.56], [-3.15, 3.63, 8.56], [-4.72, 2.72, 10.35], [-4.71, 4.54, 12.1], [-3.14, 3.63, 12.1], [-4.71, 2.72, 13.86], [-4.71, 4.53, 15.63], [-3.14, 3.63, 15.61], [-4.72, 2.7, 17.39], [-4.66, 4.51, 19.18], [-3.14, 3.63, 18.94], [-0.01, 0.0, 6.85], [-6.29, -3.63, 8.56], [-6.29, 3.63, 8.56], [-0.0, 0.0, 10.35], [-6.29, -3.63, 12.1], [-6.29, 3.63, 12.1], [0.0, 0.0, 13.86], [-6.29, -3.63, 15.62], [-6.29, 3.63, 15.63], [-6.29, -5.44, 17.42], [-6.3, -3.66, 19.15], [-6.31, 3.62, 19.15], [-1.58, 2.73, 6.85], [-1.58, 4.54, 8.56], [-6.29, -1.82, 8.56], [-1.57, 2.72, 10.35], [-1.57, 4.54, 12.1], [-6.29, -1.81, 12.1], [-1.57, 2.72, 13.86], [-1.57, 4.54, 15.63], [-6.28, -1.82, 15.63], [-1.55, 2.73, 17.39], [-1.63, 4.52, 19.22], [-6.23, -1.79, 19.22], [-3.15, 5.45, 6.85], [-1.58, -0.91, 8.56], [-1.57, 6.35, 8.56], [-3.14, 5.45, 10.35], [-1.57, -0.91, 12.1], [-1.57, 6.35, 12.1], [-3.14, 5.44, 13.86], [-1.57, -0.91, 15.63], [-1.57, 6.35, 15.62], [-3.15, 5.46, 17.39], [-1.55, -0.9, 19.15], [-1.55, 6.38, 19.15], [-6.28, 0.9, 31.55], [-6.7, 3.7, 31.54], [-4.29, 2.64, 31.54], [-7.85, 2.72, 29.47], [-4.2, -3.61, 29.43], [-5.22, 1.79, 29.43], [-5.49, 3.17, 27.33], [-2.84, 2.26, 27.34], [-0.29, 1.36, 27.34], [-3.92, 1.36, 25.26], [-6.59, 2.26, 25.23], [-4.41, 4.07, 25.25], [-6.3, 0.87, 23.1], [-6.79, 3.57, 23.1], [-4.26, 2.72, 23.18], [-3.17, 3.64, 21.09], [-5.68, 4.47, 21.03], [-5.23, 1.77, 21.01], [-1.56, 1.81, 31.55], [-1.98, 4.61, 31.54], [-5.86, -1.9, 31.54], [-3.14, 3.62, 29.47], [-1.06, 5.46, 29.43], [-6.79, -2.75, 29.43], [-7.06, -1.37, 27.33], [-4.41, -2.27, 27.34], [-3.44, 4.99, 27.34], [-5.49, -3.2, 25.23], [-1.87, 3.18, 25.25], [-5.98, -0.46, 25.24], [-1.55, 1.85, 23.1], [-2.07, 4.51, 23.18], [-5.78, -1.79, 23.18], [-4.68, -0.91, 21.09], [-1.24, 5.45, 21.05], [-6.63, -2.72, 21.05], [-4.71, 5.44, 31.55], [-3.55, 0.07, 31.54], [-2.71, 7.18, 31.54], [-4.71, -0.91, 29.47], [-2.63, 0.92, 29.43], [-3.64, 6.33, 29.43], [-2.35, -0.46, 27.33], [-7.55, 1.36, 27.34], [-5.01, 0.45, 27.34], [-2.36, 5.91, 25.23], [-3.44, -1.35, 25.25], [-1.26, 0.46, 25.23], [-4.71, 5.44, 23.13], [-3.59, -0.0, 23.17], [-1.07, -0.85, 23.1], [-6.29, -5.44, 20.81], [-2.63, 0.96, 21.01], [-2.18, -1.74, 21.03]], "relaxed_positions_A": [[-4.72, -2.72, 6.85], [-4.72, -0.91, 8.56], [-3.15, -1.82, 8.56], [-4.72, -2.72, 10.35], [-4.71, -0.91, 12.1], [-3.14, -1.81, 12.1], [-4.71, -2.72, 13.86], [-4.72, -0.91, 15.62], [-3.14, -1.82, 15.62], [-4.71, -2.72, 17.38], [-4.72, -0.91, 18.92], [-3.16, -1.8, 19.13], [-6.29, 0.0, 6.85], [-6.29, 1.81, 8.56], [-4.72, 0.91, 8.56], [-6.29, 0.0, 10.35], [-6.29, 1.81, 12.1], [-4.71, 0.91, 12.1], [-6.29, 0.0, 13.86], [-6.28, 1.82, 15.61], [-4.71, 0.91, 15.62], [-6.3, -0.01, 17.4], [-6.3, 1.84, 19.09], [-4.73, 0.87, 19.17], [-3.15, 0.0, 6.85], [-3.15, 1.81, 8.56], [-1.57, 0.91, 8.56], [-3.14, 0.0, 10.35], [-3.14, 1.81, 12.1], [-1.57, 0.91, 12.1], [-3.14, 0.0, 13.86], [-3.15, 1.81, 15.62], [-1.57, 0.91, 15.61], [-3.15, 0.01, 17.39], [-3.13, 1.85, 19.17], [-1.56, 0.88, 19.09], [-4.72, 2.73, 6.85], [-4.72, 4.54, 8.56], [-3.15, 3.63, 8.56], [-4.72, 2.72, 10.35], [-4.71, 4.54, 12.1], [-3.14, 3.63, 12.1], [-4.71, 2.72, 13.86], [-4.72, 4.54, 15.62], [-3.14, 3.63, 15.62], [-4.71, 2.71, 17.39], [-4.69, 4.52, 19.13], [-3.14, 3.63, 18.92], [-0.01, 0.0, 6.85], [-6.29, -3.63, 8.56], [-6.29, 3.63, 8.56], [-0.0, 0.0, 10.35], [-6.29, -3.63, 12.1], [-6.29, 3.63, 12.1], [0.0, 0.0, 13.86], [-6.29, -3.63, 15.62], [-6.29, 3.63, 15.62], [-6.29, -5.44, 17.38], [-6.31, -3.67, 19.1], [-6.31, 3.63, 19.06], [-1.58, 2.73, 6.85], [-1.58, 4.54, 8.56], [-6.29, -1.82, 8.56], [-1.57, 2.72, 10.35], [-1.57, 4.54, 12.1], [-6.29, -1.81, 12.1], [-1.57, 2.72, 13.86], [-1.57, 4.53, 15.62], [-6.29, -1.81, 15.62], [-1.56, 2.73, 17.4], [-1.61, 4.53, 19.22], [-6.25, -1.81, 19.22], [-3.15, 5.45, 6.85], [-1.58, -0.91, 8.56], [-1.57, 6.35, 8.56], [-3.14, 5.45, 10.35], [-1.57, -0.91, 12.1], [-1.57, 6.35, 12.1], [-3.14, 5.44, 13.86], [-1.57, -0.91, 15.62], [-1.57, 6.35, 15.62], [-3.15, 5.44, 17.38], [-1.54, -0.91, 19.06], [-1.55, 6.4, 19.1], [-6.28, 0.91, 31.61], [-6.7, 3.7, 31.6], [-4.29, 2.64, 31.6], [-7.86, 2.72, 29.53], [-4.21, -3.61, 29.49], [-5.22, 1.79, 29.49], [-5.5, 3.17, 27.39], [-2.84, 2.27, 27.4], [-0.3, 1.36, 27.4], [-3.93, 1.36, 25.32], [-6.6, 2.27, 25.27], [-4.41, 4.06, 25.29], [-6.31, 0.87, 23.12], [-6.77, 3.55, 23.13], [-4.25, 2.7, 23.2], [-3.16, 3.61, 21.07], [-5.62, 4.38, 21.02], [-5.25, 1.79, 21.0], [-1.57, 1.82, 31.61], [-1.99, 4.61, 31.6], [-5.86, -1.89, 31.6], [-3.14, 3.63, 29.53], [-1.06, 5.46, 29.49], [-6.79, -2.74, 29.49], [-7.07, -1.36, 27.39], [-4.42, -2.27, 27.4], [-3.44, 4.99, 27.4], [-5.49, -3.19, 25.26], [-1.87, 3.17, 25.29], [-5.98, -0.45, 25.29], [-1.55, 1.85, 23.12], [-2.05, 4.49, 23.2], [-5.81, -1.77, 23.2], [-4.69, -0.89, 21.07], [-1.33, 5.53, 21.06], [-6.52, -2.81, 21.06], [-4.71, 5.45, 31.61], [-3.56, 0.07, 31.6], [-2.72, 7.18, 31.6], [-4.71, -0.91, 29.53], [-2.63, 0.93, 29.49], [-3.65, 6.33, 29.49], [-2.36, -0.46, 27.39], [-7.56, 1.36, 27.4], [-5.01, 0.45, 27.4], [-2.37, 5.91, 25.26], [-3.44, -1.34, 25.29], [-1.26, 0.45, 25.27], [-4.71, 5.44, 23.17], [-3.61, 0.02, 23.2], [-1.09, -0.83, 23.13], [-6.29, -5.44, 20.8], [-2.6, 0.93, 21.0], [-2.23, -1.66, 21.02]], "largest_force_eV_per_A": 0.029}, "run_times": ["structure search with the learned potential PET-MAD and D3 (138 atoms): 158 s on 16 vCPUs (Intel Xeon).", "r²SCAN+rVV10 relaxation of a slab in our DFT code, 5 runs (54 to 138 atoms): 41 to 169 s each on 16 vCPUs (AMD EPYC, Intel Xeon).", "r²SCAN+rVV10 single point of a slab in our DFT code, 5 runs (54 to 138 atoms): 46 to 370 s each on 16 vCPUs (Intel Xeon)."]}